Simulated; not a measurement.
{"formula": "Rb3SnBr6", "space_group": "R-3", "property": "band gap under pressure", "method": {"name": "r²SCAN+rVV10, from cells of slightly less and more volume with the shape and atoms relaxed, at 0 K", "program": "dft", "known_error": "In our tests of r²SCAN on nine mostly stiff crystals without moments, the gap's dE/d ln V was on average 1.0 eV from the measured one and its dE/dP 7 meV per GPa, though a soft crystal's error per GPa can be many times that."}, "notes": ["The slopes leave out spin–orbit coupling, which can change them."], "caution": "The crystal's structure or ground state is in some doubt; see the notes after the results.", "values": {"gap_slope_with_pressure_meV_per_GPa": -319, "gap_slope_with_log_volume_eV": 2.04, "least_direct_gap_slope_with_log_volume_eV": 1.72, "hydrostatic_bulk_modulus_GPa": 6.4}, "structure": {"cell": {"a": 13.153, "c": 15.337}, "sites": [["Rb", "18f", 0.0158, 0.3897, 0.2527], ["Sn", "3a", 0, 0, 0], ["Sn", "3b", 0, 0, 0.5], ["Br", "18f", 0.023, 0.195, 0.3892], ["Br", "18f", 0.0392, 0.8605, 0.8998]], "relaxed_in": "r²SCAN+rVV10", "starting_structure": "a calculated one from the Alexandria database"}, "ground_state": {"method": "r²SCAN+rVV10", "program": "dft", "energy_above_hull_meV_per_atom": 48, "band_gap_eV": 0.52, "band_gap_with_spin_orbit_eV": 0.52, "magnetic_order": "none"}, "notes_on_the_results": {"notes": ["With 2% less and more volume (steps of 0.02 in ln V), and the shape and atoms relaxed, the pressure changes by +0.14 and −0.12 GPa, which is a bulk modulus of 6.4 GPa. Each 1% of volume changes a by 0.04% and c by 0.92%.", "The r²SCAN+rVV10 gap changes by −38 meV when squeezed and by +43 meV when stretched, so dE/d ln V is 2.04 eV and dE/dP is −319.2 meV per GPa.", "The least direct gap changes by −34 meV when squeezed and by +35 meV when stretched, so its dE/d ln V is 1.72 eV and its dE/dP is −268.2 meV per GPa.", "The remaining notes are on the crystal's structure and ground state.", "At its size, the gap in r²SCAN+rVV10 is typically 20 to 40% too narrow, by our tests, and can be under half the real one."]}, "run_times": {"this_property": ["r²SCAN+rVV10 relaxation in a fixed cell, 7 runs (20 atoms, 54 k-points): from 5 s (1 step) to 44 s (6 steps) on 16 vCPUs, summing to 2.5 min.", "r²SCAN+rVV10 single point with band energies, 3 runs (20 atoms, 32 k-points, bands at 8 k-points): 6 to 17 s each on 16 vCPUs (Intel Xeon), summing to 35 s.", "Together these used 50 vCPU-minutes."]}}